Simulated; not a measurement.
{"reaction": "Zr(tBu)Cl3 → ZrHCl3 + Me2C=CH2", "what": "β-Hydride elimination from tBu in (tert-butyl)trichlorozirconium, in the gas", "ligands": {"tBu": "tert-butyl"}, "about": "Each species is calculated as one uncharged molecule in vacuum, in its lowest form found, whatever its form in a real solid, liquid or vapour. Molecules are chosen to fill series, and some have never been made.", "series": ["β-Hydride elimination from tBu in M(tBu)Cl3, in the gas", "β-Hydride elimination from X in ZrCl3X, in the gas", "β-Hydride elimination from tBu in Zr(tBu)Z3, in the gas"], "method": {"program": "The DFT code, in Gaussian basis sets, with all electrons and scalar relativity (X2C).", "structures": "Shapes, conformers and spins were searched with the learned potential OrbMol-v2. The lowest few of each spin were then relaxed in PBE0-D3(BJ), which also gave the harmonic vibrations. That used x2c-TZVPPall on C and H, and the energies' basis on other atoms.", "energies": "Single points on those structures, each with a search for lower electronic states, in x2c-TZVPPall (quadruple zeta from K on) with added diffuse functions, and with no counterpoise correction. Open shells are unrestricted, and so is a singlet where that lowers it. Each species has the spin that is lowest in ωB97M-V, which is the main method. ωB97M(2) is a double hybrid.", "CCSD(T)": "On restricted Hartree–Fock orbitals, in x2c-TZVPPall, plus MP2's change on going to x2c-QZVPPall with added diffuse functions. Hf to Hg instead have cc-pwCVTZ-PP and cc-pwCVQZ-PP, with core potentials. The valence is correlated, with any shells just under it, and the rest is frozen. It isn't extrapolated to a complete basis.", "thermal_terms": "An ideal gas at 1 bar, of rigid rotors with PBE0-D3(BJ)'s unscaled harmonic vibrations. The entropy of modes under about 100 cm⁻¹ is damped by Grimme's formula. Only one conformer counts, so entropies and free energies of floppy molecules are rough. All the methods share these terms, and the spin–orbit shift.", "charges_and_bond_orders": "Intrinsic charges and spin populations come from the DFT code's own form of intrinsic atomic orbitals, and bond orders are Wiberg–Mayer indices in similar orbitals.", "spin_orbit_coupling": "Its shift is that of self-consistent two-component PBE0, in a triple-zeta basis with spin–orbit core potentials on heavy atoms. A light degenerate radical has its first-order lowering instead, and a free F, Cl or Br atom has its hydride's shift plus that lowering (an atom's from the DFT code's built-in PBE atom)."}, "check_against_measurements": "This kind of step is unchecked, as the check had no such case. On 16 measured enthalpies of reductive elimination (of H2, CH4, SiH4 or a halogen, mostly from groups 13 and 14), ωB97M-V is off by a mean of 11 kJ/mol (3.7%), and passes the marks that were set beforehand.", "check_of_the_search": "Of 139 random reactions that were searched again, with 2.5 times the effort and other random starts, 0 of 263 species and 2 of 32 saddles came out over 4 kJ/mol lower. The largest fall in a barrier was 41 kJ/mol (13%). The reaction enthalpies moved by a mean of 0.1 kJ/mol (0.04%). That leaves out 1 whose repeat hadn't ended.", "products_less_reactants": {"enthalpy_at_298_K_kJ_per_mol": {"ωB97M-V": 116.5, "PBE0-D3(BJ)": 131.8, "r²SCAN-D4": 125.9, "ωB97M(2)": 122.3, "CCSD(T)": 120.8}, "agreement": "The 5 values agree on its sign. They span 15 kJ/mol, or 13% of ωB97M-V's.", "its_parts_kJ_per_mol": {"ωB97M-V electronic energy": 132.3, "spin–orbit shift": 0.0, "PBE0-D3(BJ) zero-point energy": -14.3, "heating to 298 K": -1.5}, "PBE0-D3(BJ)_entropy_at_298_K_J_per_mol_K": 165, "ωB97M-V_Gibbs_energy_at_1_bar_kJ_per_mol": {"298 K": 67, "500 K": 31, "700 K": -5}, "D3(BJ)_dispersion's_part_of_PBE0's_value_kJ_per_mol": 22.0}, "barrier": {"path": "One step, in the reactant's spin, in which a hydrogen moves from the ligand's β carbon to the centre, through a four-membered ring. No other mechanism was searched, and one may be faster.", "search": "It's the lowest found in 16 tries with the learned potential OrbMol-v2, refined in PBE0-D3(BJ). Only the potential's own saddle, which lies close by, was followed downhill to both sides.", "check_against_measurements": "This reaction counts as unchecked, as the check had too few cases like it. A check on 9 measured activation energies (of β-hydride elimination from alkyls of B, Al and Ga, and of the decay of SiH4, Si2H6 and GeH4) missed its marks, as only 5 gave a saddle in PBE0. With ωB97M-V added for such saddles, 9 of the same cases give one, and ωB97M-V is off by a mean of 10 kJ/mol (6.3%), and most on Si2H6, whose saddle lies under its products. Its changes between like molecules are 83% off, and too few are clear for a verdict.", "from_the_separate_reactants_to_the_saddle_without_tunnelling": {"enthalpy_at_298_K_kJ_per_mol": {"ωB97M-V": 118.5, "PBE0-D3(BJ)": 119.6, "r²SCAN-D4": 115.3, "ωB97M(2)": 122.5, "CCSD(T)": 121.7}, "agreement": "The 5 values agree on its sign. They span 7 kJ/mol, or 6% of ωB97M-V's.", "its_parts_kJ_per_mol": {"ωB97M-V electronic energy": 130.1, "spin–orbit shift": 0.0, "PBE0-D3(BJ) zero-point energy": -8.9, "heating to 298 K": -2.8}, "PBE0-D3(BJ)_entropy_at_298_K_J_per_mol_K": -6, "ωB97M-V_Gibbs_energy_at_1_bar_kJ_per_mol": {"298 K": 120, "500 K": 120, "700 K": 119}, "D3(BJ)_dispersion's_part_of_PBE0's_value_kJ_per_mol": 0.2}, "saddle_in_PBE0-D3(BJ)": {"imaginary_wavenumber_cm⁻¹": 332, "breaking": [{"bond": "C–H", "length_Å": 1.763, "order": 0.25}, {"bond": "Zr–C", "length_Å": 2.574, "order": 0.33}], "forming": [{"bond": "Zr–H", "length_Å": 1.839, "order": 0.61}], "moving_hydrogen's_intrinsic_charge_e": -0.14, "centre's_intrinsic_charge_e": 1.19, "atoms_Å": "Zr 0.000 0.000 0.000; C 0.827 -2.757 -1.916; C 0.426 -1.329 -2.163; C 1.387 -0.349 -2.178; C -0.930 -1.123 -2.780; H 0.028 -3.331 -1.450; H 1.712 -2.834 -1.283; H 1.063 -3.229 -2.876; H 1.665 0.455 -0.634; H 1.186 0.613 -2.641; H 2.436 -0.599 -2.082; H -1.008 -1.754 -3.672; H -1.744 -1.436 -2.118; H -1.104 -0.090 -3.080; Cl -1.486 1.654 -0.727; Cl -0.906 -2.057 0.759; Cl 0.927 0.798 2.002"}}, "rates": {"method": "Transition-state theory for this one path, with no tunnelling or recrossing. It's capped where the step or its reverse would outrun the collisions of hard spheres 5 Å across. It's the forward rate alone, in the high-pressure limit, so a small molecule at a reactor's pressure can be far slower, and a surface far faster. The rates aren't checked against measurements, and an error of 10 kJ/mol changes one 8-fold at 300 °C. The methods share their entropies, whose error can be tenfold too, and isn't in the spread.", "200 °C": {"log10_of_the_rate_per_s": {"ωB97M-V": -0.3, "PBE0-D3(BJ)": -0.4, "r²SCAN-D4": 0.1, "ωB97M(2)": -0.7, "CCSD(T)": -0.6}, "spread_across_methods_in_powers_of_ten": 0.8, "in_ωB97M-V": {"set_by": "the saddle", "ΔH_kJ_per_mol": 118, "log10_of_the_prefactor_of_exp(−ΔH/RT)_per_s": 12.7}}, "300 °C": {"log10_of_the_rate_per_s": {"ωB97M-V": 2.2, "PBE0-D3(BJ)": 2.1, "r²SCAN-D4": 2.4, "ωB97M(2)": 1.8, "CCSD(T)": 1.9}, "spread_across_methods_in_powers_of_ten": 0.7, "in_ωB97M-V": {"set_by": "the saddle", "ΔH_kJ_per_mol": 117, "log10_of_the_prefactor_of_exp(−ΔH/RT)_per_s": 12.8}}, "400 °C": {"log10_of_the_rate_per_s": {"ωB97M-V": 3.9, "PBE0-D3(BJ)": 3.8, "r²SCAN-D4": 4.1, "ωB97M(2)": 3.6, "CCSD(T)": 3.6}, "spread_across_methods_in_powers_of_ten": 0.6, "in_ωB97M-V": {"set_by": "the saddle", "ΔH_kJ_per_mol": 117, "log10_of_the_prefactor_of_exp(−ΔH/RT)_per_s": 12.9}}}, "species": [{"species": "Zr(tBu)Cl3", "name": "(tert-butyl)trichlorozirconium", "formula": "C4H9Cl3Zr", "spin": "singlet", "starts_relaxed": {"by the learned potential": 16, "by DFT, until clearly higher": 1}, "in_PBE0-D3(BJ)": {"bonds_to_the_centre": [{"ligand": "tBu", "count": 1, "distances_Å": {"Zr–C": 2.179}, "bond_order": 0.84, "relaxed_force_constant_N_per_m": 193, "ligand's_intrinsic_charge_e": -0.22}, {"ligand": "Cl", "count": 3, "distances_Å": {"Zr–Cl": 2.339}, "bond_order": 1.01, "relaxed_force_constant_N_per_m": 216, "ligand's_intrinsic_charge_e": -0.36}], "angles_degrees": {"C–Zr–Cl": [106], "Cl–Zr–Cl": [113]}, "centre's_charge_e": {"intrinsic": 1.29, "Bader": 2.27}, "dipole_moment_D": 2.39, "highest_filled_level_eV": -7.17, "orbital_gap_eV": 5.07, "zero_point_energy_kJ_per_mol": 322.8, "entropy_at_298_K_J_per_mol_K": 470, "strongest_harmonic_infrared_bands_[cm⁻¹,km/mol]": [[416, 219], [1498, 36], [3001, 128], [3078, 46], [3113, 40]], "atoms_Å": "Zr 0.000 0.000 0.000; C 1.404 -2.207 -1.500; C 0.848 -0.825 -1.829; C 1.954 0.117 -2.293; C -0.271 -0.912 -2.861; H 0.629 -2.892 -1.146; H 2.194 -2.167 -0.746; H 1.842 -2.657 -2.401; H 2.756 0.209 -1.557; H 1.578 1.120 -2.515; H 2.408 -0.266 -3.217; H 0.120 -1.326 -3.801; H -1.083 -1.568 -2.538; H -0.696 0.067 -3.096; Cl -0.827 2.108 -0.588; Cl -1.679 -1.497 0.644; Cl 1.772 0.100 1.524"}}, {"species": "ZrHCl3", "name": "trichlorohydridozirconium", "formula": "HCl3Zr", "spin": "singlet", "starts_relaxed": {"by the learned potential": 16, "by DFT, until clearly higher": 3}, "in_PBE0-D3(BJ)": {"bonds_to_the_centre": [{"ligand": "H", "count": 1, "distances_Å": {"Zr–H": 1.824}, "bond_order": 0.87, "relaxed_force_constant_N_per_m": 175, "ligand's_intrinsic_charge_e": -0.27}, {"ligand": "Cl", "count": 3, "distances_Å": {"Zr–Cl": 2.316}, "bond_order": 1.07, "relaxed_force_constant_N_per_m": 245, "ligand's_intrinsic_charge_e": -0.32}], "angles_degrees": {"Cl–Zr–Cl": [113, 114], "Cl–Zr–H": [105]}, "centre's_charge_e": {"intrinsic": 1.24, "Bader": 2.3}, "dipole_moment_D": 0.15, "highest_filled_level_eV": -9.16, "orbital_gap_eV": 6.48, "zero_point_energy_kJ_per_mol": 25.2, "entropy_at_298_K_J_per_mol_K": 346, "strongest_harmonic_infrared_bands_[cm⁻¹,km/mol]": [[384, 12], [397, 59], [504, 295], [1745, 245]], "atoms_Å": "Zr 0.000 0.000 0.000; H 0.435 -1.769 0.099; Cl 0.145 0.534 -2.249; Cl 1.575 1.089 1.302; Cl -2.151 0.147 0.848"}}, {"species": "Me2C=CH2", "name": "isobutene", "formula": "C4H8", "smiles": "C=C(C)C", "spin": "singlet"}], "run_times": ["search over shapes, conformers and spins, with the learned potential OrbMol-v2, 3 runs (5 to 17 atoms): 18 to 51 s each on 4 vCPUs (AMD EPYC, Intel Xeon).", "PBE0-D3(BJ) relaxations and vibrations, in the DFT code (17 atoms): 380 s on 8 vCPUs (AMD EPYC).", "single points in four functionals, with PBE0's charges and bond orders, in the DFT code, 2 runs (17 atoms): 123 to 126 s each on 8 vCPUs (AMD EPYC).", "PBE0-D3(BJ) relaxations and vibrations, in the DFT code, 2 runs (5 to 12 atoms): 16 to 275 s each on 4 vCPUs (AMD EPYC).", "single points in four functionals, with PBE0's charges and bond orders, in the DFT code, 2 runs (5 to 12 atoms): 53 to 81 s each on 4 vCPUs (AMD EPYC).", "PBE0 single points without and with spin–orbit coupling, in the DFT code, 2 runs (17 atoms): 22 to 25 s each on 8 vCPUs (AMD EPYC).", "CCSD(T) in a triple-zeta basis, and MP2 in a quadruple-zeta one, in the DFT code, 2 runs (17 atoms): 272 to 274 s each on 32 vCPUs (AMD EPYC).", "PBE0 single points without and with spin–orbit coupling, in the DFT code, 2 runs (5 to 12 atoms): 4 to 7 s each on 4 vCPUs (AMD EPYC).", "CCSD(T) in a triple-zeta basis, and MP2 in a quadruple-zeta one, in the DFT code, 2 runs (5 to 12 atoms): 16 to 27 s each on 8 vCPUs (AMD EPYC).", "search for the saddle point, with the learned potential OrbMol-v2 (17 atoms): 270 s on 4 vCPUs (AMD EPYC).", "PBE0-D3(BJ) saddle search and vibrations, in the DFT code (17 atoms): 333 s on 8 vCPUs (Intel Xeon)."]}